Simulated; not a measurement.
{"formula": "Na2Mn(SeO4)2·2H2O", "space_group": "P2_1/c", "property": "electric field gradients and quadrupole couplings", "method": {"name": "r²SCAN+U (U = 1.7 eV on Mn)", "program": "dft", "known_error": "In our tests on 74 crystals, none a known magnet or with a U, 83 quadrupole couplings lay typically 10% from the measured ones, but small ones can be far off, and in four salts with nearly degenerate d orbitals Fe's Mössbauer splittings were mostly 1.6 to 3 times too large."}, "notes": ["The gradients are for atoms at rest. Vzz is the tensor's principal value of largest size. A coupling is the size of eQVzz/h, for the isotope's tabulated quadrupole moment Q (Stone, IAEA, INDC(NDS)-0833, 2021). A site's number counts its element's sites in the structure's order.", "The gradients are those of the magnetic state, whose order, uneven filling of the orbitals or slight distortion can give a site a gradient or an asymmetry that the structure's symmetry forbids. Where it makes a site's atoms differ, the largest is given. An NQR line leaves out the hyperfine field of that order, which would split it.", "Our tests had no ²H. Where water or a CH₃, NH₃ or NH₄ group turns, a measured coupling is an average, and can be far smaller.", "The remaining notes are on the crystal's structure and ground state.", "In our tests on oxides of divalent Mn or Ni, the gap in r²SCAN with a U was mostly too narrow, by up to 1.8 eV.", "r²SCAN+U can choose the wrong magnetic order, or give one to a crystal that really has none."], "structure": {"cell": {"a": 5.861, "b": 13.244, "c": 5.719, "beta": 106}, "sites": [["Na", "4e", 0.4267, 0.1234, 0.7658], ["Mn", "2a", 0, 0, 0], ["H", "4e", 0.0978, 0.2048, 0.0004], ["H", "4e", 0.3058, 0.154, 0.1915], ["Se", "4e", 0.2283, 0.6186, 0.067], ["O", "4e", 0.0316, 0.1729, 0.4969], ["O", "4e", 0.1883, 0.1411, 0.0346], ["O", "4e", 0.2413, 0.5392, 0.8462], ["O", "4e", 0.2773, 0.5539, 0.3248], ["O", "4e", 0.4458, 0.6995, 0.0855]], "relaxed_in": "r²SCAN+U (U = 1.7 eV on Mn)", "starting_structure": "a measured one from the Crystallography Open Database"}, "values": {"sites": {"Na": {"Vzz_1e21_V_per_m2": -0.87, "asymmetry": 0.45, "Vzz_axis": "towards a neighbouring O", "isotope": "23Na", "quadrupole_coupling_size_MHz": 2.19, "highest_NQR_line_MHz": 1.13}, "Mn": {"Vzz_1e21_V_per_m2": 2.78, "asymmetry": 0.74, "isotope": "55Mn", "quadrupole_coupling_size_MHz": 22.2, "highest_NQR_line_MHz": 6.13}, "H1": {"Vzz_1e21_V_per_m2": 3.14, "asymmetry": 0.14, "isotope": "2H", "quadrupole_coupling_size_MHz": 0.217, "highest_NQR_line_MHz": 0.17}, "H2": {"Vzz_1e21_V_per_m2": 3.28, "asymmetry": 0.15, "isotope": "2H", "quadrupole_coupling_size_MHz": 0.226, "highest_NQR_line_MHz": 0.178}, "Se": {"Vzz_1e21_V_per_m2": -2.26, "asymmetry": 0.65}, "O1": {"Vzz_1e21_V_per_m2": 17.6, "asymmetry": 0.13, "isotope": "17O", "quadrupole_coupling_size_MHz": 10.9, "highest_NQR_line_MHz": 3.26}, "O2": {"Vzz_1e21_V_per_m2": -12.7, "asymmetry": 0.71, "isotope": "17O", "quadrupole_coupling_size_MHz": 7.87, "highest_NQR_line_MHz": 2.18}, "O3": {"Vzz_1e21_V_per_m2": 17.0, "asymmetry": 0.07, "isotope": "17O", "quadrupole_coupling_size_MHz": 10.5, "highest_NQR_line_MHz": 3.15}, "O4": {"Vzz_1e21_V_per_m2": 17.2, "asymmetry": 0.05, "isotope": "17O", "quadrupole_coupling_size_MHz": 10.6, "highest_NQR_line_MHz": 3.19}, "O5": {"Vzz_1e21_V_per_m2": 17.3, "asymmetry": 0.1, "isotope": "17O", "quadrupole_coupling_size_MHz": 10.7, "highest_NQR_line_MHz": 3.21}}}, "ground_state": {"method": "r²SCAN+U", "program": "dft", "energy_above_hull_meV_per_atom": 1, "magnetic_order": "antiferromagnetic"}, "run_times": {"this_property": ["r²SCAN+U single point with electric field gradients (76 atoms, 63 k-points, spin-polarised): 6.2 min on 16 vCPUs (AMD EPYC)."]}}